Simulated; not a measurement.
{"series": "The resistance of grain boundaries in Al3Sc (L12): symmetric tilt about [1-10]", "what_changes": "the tilt angle, which is 0° on (001). A member keeps its usual name, which may be another description of the same boundary.", "about": "These values are gathered from the members' own records, and the series may have further members that aren't given here. A pair of members is compared in the methods that have both. The methods disagree on it if two put it in opposite orders, each by more than any stated margin, and it's otherwise too close to tell if one is within that margin. Signs are counted likewise. A percentage is null where the mean size is within the margin. Agreement between methods doesn't show that they're right.", "quantities": [{"quantity": "the specific resistance at 300 K, in fΩ m²", "methods_and_checks": ["Landauer transmission from plane-wave DFT, in r²SCAN, PBEsol and LAK (the meta-GGA of Lebeda, Aschebrock and Kümmel), across one flat, ordered boundary that r²SCAN relaxed from potentials' proposals. The resistance leaves out the perfect crystals' ballistic one. We found no usable measurement of the resistance of a boundary or fault in such a compound. On elemental metals' clean boundaries this method missed its lab check, as in earlier studies, since real polycrystals resisted up to several times as much."], "members": [{"member": "Σ27 (115)[1-10] symmetric tilt boundary, at 31.6°", "r²SCAN": 1.22, "PBEsol": 1.22, "LAK": 1.24}, {"member": "Σ9 (114)[1-10] symmetric tilt boundary, at 38.9°", "note": "In the transmission's longer slab r²SCAN leaves a force of 0.10 eV/Å on a relaxed atom.", "r²SCAN": 1.67, "PBEsol": 1.66, "LAK": 1.69}, {"member": "Σ11 (113)[1-10] symmetric tilt boundary, at 50.5°", "r²SCAN": 1.74, "PBEsol": 1.72, "LAK": 1.78}, {"member": "Σ3 (112)[1-10] symmetric tilt boundary, at 70.5°", "note": "In the transmission's longer slab r²SCAN leaves a force of 0.10 eV/Å on a relaxed atom.", "r²SCAN": 1.78, "PBEsol": 1.73, "LAK": 1.77}, {"member": "Σ17 (223)[1-10] symmetric tilt boundary, at 86.6°", "r²SCAN": 1.57, "PBEsol": 1.55, "LAK": 1.59}, {"member": "Σ3 (111)[1-10] symmetric tilt boundary, at 109.5°", "r²SCAN": 0.71, "PBEsol": 0.722, "LAK": 0.706}, {"member": "Σ11 (332)[1-10] symmetric tilt boundary, at 129.5°", "note": "Few or none of the search's random starts led straight to this form, so a lower one may well exist. The bicrystal in which it was searched was distorted even in its grains' middles, so thicker grains may have another form.", "r²SCAN": 1.52, "PBEsol": 1.5, "LAK": 1.53}, {"member": "Σ9 (221)[1-10] symmetric tilt boundary, at 141.1°", "r²SCAN": 1.73, "PBEsol": 1.72, "LAK": 1.77}, {"member": "Σ19 (331)[1-10] symmetric tilt boundary, at 153.5°", "r²SCAN": 1.67, "PBEsol": 1.65, "LAK": 1.7}], "agreement": {"margin": 0.02, "all methods": {"on_each_member's_sign": {"agree": 9, "disagree": 0}, "on_each_pair's_order": {"agree": 32, "disagree": 0, "too_close_to_tell": 4}}, "PBEsol against r²SCAN": {"on_each_member's_sign": {"agree": 9, "disagree": 0}, "on_each_pair's_order": {"agree": 32, "disagree": 0, "too_close_to_tell": 4}, "mean_difference": -0.0153, "mean_absolute_difference_as_percent_of_the_mean_size": 1.2, "mean_absolute_difference_in_changes_between_members_as_percent_of_their_mean_size": 5.3}, "LAK against r²SCAN": {"on_each_member's_sign": {"agree": 9, "disagree": 0}, "on_each_pair's_order": {"agree": 32, "disagree": 0, "too_close_to_tell": 4}, "mean_difference": 0.0184, "mean_absolute_difference_as_percent_of_the_mean_size": 1.4, "mean_absolute_difference_in_changes_between_members_as_percent_of_their_mean_size": 5.8}}}]}